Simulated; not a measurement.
{"formula": "Sr9Cu2Zn4O14", "space_group": "C2/m", "property": "point defect", "of": {"defect": "Al on Zn's site", "site": ["Zn", "4i", 0.3899, 0, 0.7972]}, "method": {"name": "r²SCAN supercell at one k-point, searched from several starting structures in PBEsol, corrected for its size, and set against HSE06's band edges", "program": "VASP 6.6.1, with our DFT code for the band edges and the permittivity, and pydefect 0.10.1 for the correction"}, "notes": ["Charges from +1 to −1 were calculated, in a supercell of 87 atoms whose images lie 10.8 Å apart. There, at one mean-value k-point, away from Γ, VASP relaxed twelve defect structures with PBEsol, and then, with r²SCAN, the best at each charge that the defect held. A relaxation stops, often at its first step in the second functional, once it is predicted to gain under 4 meV more in the first or 8 meV in the second, and that gain is counted. One that runs out of steps may have up to 50 meV left. The size correction (after Kumagai and Oba) uses a static permittivity of 12.0 to 13.2 by axis. Of two sites it is on the one that is lowest at a charge of +1, by 0.09 eV in PBEsol. Its other charges were started only there, and on another site its levels may differ.", "The remaining notes are on the crystal's structure and ground state.", "r²SCAN binds monovalent Cu in oxides too weakly against divalent Cu and the metal, by about 0.1 eV for each Cu atom in our test against measurement. So it makes Cu₂O unstable against CuO and Cu, though the real one is stable.", "r²SCAN puts Cu's and Ag's filled d levels too high, so such a compound's gap is typically 0.8 to 1.5 eV too narrow, and can close."], "caution": "Some of these results are doubtful; see the notes after them.", "structure": {"cell": {"a": 22.109, "b": 3.614, "c": 11.298, "beta": 98.62}, "sites": [["Sr", "2a", 0, 0, 0], ["Sr", "4i", 0.0096, 0, 0.3087], ["Sr", "4i", 0.1866, 0, 0.3977], ["Sr", "4i", 0.1862, 0, 0.7251], ["Sr", "4i", 0.1934, 0, 0.0703], ["Cu", "4i", 0.3933, 0, 0.1238], ["Zn", "4i", 0.3899, 0, 0.7972], ["Zn", "4i", 0.3975, 0, 0.4616], ["O", "4i", 0.0811, 0, 0.5906], ["O", "4i", 0.0936, 0, 0.1437], ["O", "4i", 0.2974, 0, 0.7689], ["O", "4i", 0.3033, 0, 0.4297], ["O", "4i", 0.3095, 0, 0.0986], ["O", "4i", 0.4114, 0, 0.6355], ["O", "4i", 0.4748, 0, 0.1497]], "relaxed_in": "r²SCAN", "starting_structure": "a measured one from the Crystallography Open Database"}, "values": {"host_band_gap_eV": 3.63, "stable_charges": [1, -1], "transition_levels": [{"charges": "+1/-1", "above_valence_band_eV": 3.32, "below_conduction_band_eV": 0.31}], "formation_energy_with_fermi_level_at_valence_band_top_eV": {"+1": -1.59, "-1": 5.06}, "formation_energy_with_fermi_level_in_mid_gap_eV": 0.23, "growth_for_these_energies": {"favours_the_defect": "most", "chemical_potentials_from_elements_at_0_K_eV": {"Al": -5.74, "Zn": -1.34}, "in_equilibrium_with": ["elemental Cu", "solid SrO from the Materials Project", "solid Sr₂CuO₃ from the Materials Project", "solid SrZnO₂ from the Materials Project", "solid Sr₁₀Al₆O₁₉ from the Materials Project"]}}, "ground_state": {"method": "r²SCAN", "program": "our DFT code", "energy_above_hull_meV_per_atom": 2, "magnetic_order": "none"}, "notes_on_the_results": {"notes": ["Aligned by the mean electrostatic potential, HSE06's valence-band top lies 1.03 eV below r²SCAN's, and its conduction-band bottom 0.26 eV above r²SCAN's, whose gap is 2.34 eV with the supercell's settings. Unless it is said below, a deep level stays put while those edges move, so its depth changes by that edge's shift.", "The level (+1/−1) takes more than one electron at once (negative U), and there the charge 0 lies 0.26 eV higher by a hydrogen-like estimate.", "At a charge of +1, it has 4 O at 1.76 to 1.80 Å, where Zn had 4 O at 1.94 to 2.02 Å. At a charge of −1, it has 4 O at 1.75 to 1.79 Å, where Zn had 4 O at 1.94 to 2.02 Å, and 2 Zn atoms have moved 1.0 Å off their sites.", "These energies put the crystal 2 meV per atom above its competing phases of other formulas, which is within the functional's error, so it is taken as level with them, which narrows the chemical potentials' range or fixes them.", "At a charge of −1 the extra electrons spread widely from each of the search's usual starting structures that settled in PBEsol, whose conduction band lies too low. So four distorted starting structures were relaxed again at a k-point where that band lies 0.54 eV higher. The lowest structure that kept those electrons localised was relaxed in r²SCAN at the usual k-point, and kept them there too.", "O₂ is taken as no richer than at 1000 K and 1 bar, and all else is at 0 K. With the Fermi level less than 1.59 eV above the valence-band top its energy is below zero, so it would form until it had pushed the Fermi level back.", "Only the nearest neighbours are listed, so longer bonds may be left out. HSE06 often makes so wide a gap too narrow, by a few tenths of an eV or, in the widest, by over 2 eV, so levels may lie further from one edge or both than is given, and one just inside the true gap may be missed. The edges' error also passes into the formation energies of charged states, and of those with a shallow or localised carrier."], "on_the_method": {"known_error": "Twenty donors' levels were 0.15 eV from measured ones on average, but the seven deeper than 0.1 eV were 0.4 off and the worst 1.4; formation energies were 0.5 eV off for Schottky and Frenkel pairs, nearly all in halides, and a like calculation of neutral oxygen vacancies was 0.8 eV off."}}, "run_times": {"this_property": ["Our DFT code, r²SCAN single point (29 atoms, 40 k-points): 28 s on 4 vCPUs (AMD EPYC).", "Our DFT code, HSE06 single point with band energies (29 atoms, 40 k-points, bands at 2 k-points): 4.3 min on 32 vCPUs (AMD EPYC).", "Our DFT code, r²SCAN single point with band energies (29 atoms, 60 k-points, bands at 4 k-points): 11 s on 16 vCPUs (AMD EPYC).", "Our DFT code, r²SCAN DFPT Γ-point phonons, permittivity and Born charges with their ground state (29 atoms, 40 k-points, further k-points of its own for the field's response): 3.1 min on 16 vCPUs (AMD EPYC).", "pydefect, finite-size charge corrections, 12 runs: 2 to 3 s each on 4 vCPUs (AMD EPYC), summing to 29 s.", "Its runs, timed or not, include those on the perfect crystal, and any on an element, but not those behind its hull of competing phases."]}}